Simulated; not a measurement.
{"formula": "LiLuF4", "space_group": "I4_1/a", "property": "spin–orbit splittings at the band edges", "method": {"name": "r²SCAN with spin–orbit coupling", "program": "dft", "known_error": "In our tests on 11 semiconductors with no atom heavier than tellurium, r²SCAN's split-off energies were typically 5% under the measured ones (in Carrier and Wei, arXiv:cond-mat/0403409), while its gaps are usually too narrow, and its spin splittings have had only one test against measurement (Sakano et al., arXiv:1205.3005)."}, "notes": ["The bands, and so the gap, were made self-consistent with spin–orbit coupling, with no atom moved.", "The crystal has an inversion, which with time reversal keeps every level twofold, so no band's spins are split.", "r²SCAN puts lutetium's filled 4f level too high, so it may form the valence top here or mix into it, where a real crystal's doesn't.", "Coordinates of k are in the reciprocal axes of the conventional cell.", "The remaining notes are on the crystal's structure and ground state.", "r²SCAN puts Lu's filled 4f levels above fluorine's 2p band, so a fluoride's gap can be too narrow in r²SCAN. In our tests two Lu fluorides' gaps lay 1.2 to 1.3 eV under those with Y in place of Lu, against 0.2 to 0.3 in HSE06.", "The gap of a halide in r²SCAN is typically 25 to 35% too narrow, by our tests."], "structure": {"origin_choice": 2, "cell": {"a": 5.11, "c": 10.511}, "sites": [["Li", "4a", 0, 0.25, 0.125], ["Lu", "4b", 0, 0.25, 0.625], ["F", "16f", 0.1665, 0.033, 0.7942]], "relaxed_in": "r²SCAN", "starting_structure": "a calculated one from the Materials Project"}, "values": {"r²SCAN_gap_without_the_coupling_eV": 8.04, "r²SCAN_gap_with_the_coupling_eV": 7.43, "valence_top_at": "near k = (0.61, 0.11, 0)", "conduction_bottom_at": "Γ", "valence_spin_splitting_meV": 0, "valence_spin_splitting_coefficient_α_eV_Å": 0, "conduction_spin_splitting_meV": 0, "conduction_spin_splitting_coefficient_α_eV_Å": 0}, "measured": ["Measured: band gap 11.0 eV (scheelite).", "Measured: band gap 10.4 eV (scheelite, single crystal)."], "ground_state": {"method": "r²SCAN", "program": "dft", "energy_above_hull_meV_per_atom": 0, "magnetic_order": "none"}, "notes_on_the_results": {"notes": ["Without the coupling, neither edge is a threefold level that lies clear of the other bands, so no split-off energy is given.", "The remaining notes are on the crystal's structure and ground state.", "The crystal's relaxation began in space group C2/c with 12 atoms in the primitive cell, and ended within 0.03 Å of the higher symmetry of space group I4_1/a."]}, "run_times": {"this_property": ["r²SCAN+SOC single point with band energies (12 atoms, 75 k-points, with a search for the band edges over many further k-points): 13 s on 16 vCPUs (AMD EPYC)."]}}